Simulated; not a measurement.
{"material": "amorphous SiO₂/largely crystalline HfO₂ with an oxide layer of 75% Pa and 25% B", "family": "dipole layers between amorphous silica and largely crystalline hafnia", "design": {"dopant": "B", "codopant": "Pa", "share": 75}, "added_cations_1e14_per_cm2": {"B": 1.81, "Pa": 5.44}, "method": "Learned potentials made this structure. NEP89 quenched the two films, and PET-MAD relaxed them, and then, with every mass set to 25 u, melted the middle of the stack at 5000 K, held it at 3200 K for 4.5 ps, cooled it to 1400 K in 9 ps and then to 100 K, and relaxed it. r²SCAN at 500 eV (PAW, Γ point, dipole correction) then relaxed it for up to 12 steps, towards 0.12 eV/Å. Atoms tagged 0 stayed where the potentials put them, and those tagged 2 moved as one body. The undoped stacks' and crystalline oxides' values were calculated beforehand in the DFT code, with the same PAW files. A threshold shift is the vacuum step of a blank, which is the same stack with a layer of HfO₂, less this stack's.", "check_against_measurements": "This method missed its check: for six elements, differences between mean shifts were 0.32 V off, where 0.25 was allowed and predicting no change gives 0.44. That supports a large change's direction, and not its size. The other quantities are unchecked. No measured shift was compared for B. No measured shift was compared for Pa.", "limits": "There is no silicon channel, gate metal or fixed charge, and the layer was put at the interface by hand. The potentials have no explicit long-range electrostatics. PET-MAD's energies favour large dipoles more than r²SCAN's do, so it probably exaggerates differences between layers. The slab's free faces can set its gap. The melt's height is fixed by an assumed volume for each oxide, which the added thickness mostly repeats.", "note": "This is one small glass. Its step scatters from glass to glass by 0.6 to 1.2 V, depending on the layer, so only the mean of many is a prediction. A state's shares are as the DFT code divides it among the atoms, and another division would give other shares.", "zero_of_the_shifts": "The blank only adds HfO₂ to HfO₂, which should shift nothing, yet its vacuum step lies 0.26 ± 0.05 V from that of the stack with no layer, for an unknown cause. So the zero of these shifts is unsure by about that much, and those from the blank were mostly more negative than the measured ones. This layer's mean shift is negative from the blank and positive from the stack with no layer, so the calculation doesn't show which way it moves a threshold.", "threshold_shift_of_all_cells_V": {"mean": -0.244, "standard_error": 0.064, "cells": 126, "mean_from_the_stack_with_no_layer": 0.022}, "r2SCAN": {"vacuum_step_hafnia_less_silica_eV": -1.683, "slab_gap_eV": 3.185, "highest_filled_state_shares": {"O": 0.85, "Si": 0.0, "Hf": 0.02, "B": 0.0, "Pa": 0.13}, "lowest_empty_state_shares": {"O": 0.11, "Si": 0.0, "Hf": 0.01, "B": 0.0, "Pa": 0.88}, "threshold_shift_V": -0.316, "largest_force_left_eV_per_angstrom": 0.11, "dopants": {"B": {"effective_coordination_number": 3.49, "oxygen_bond_angstrom": 1.415, "share_of_its_oxygens_on_Si": 0.29, "share_of_its_oxygens_on_Hf": 0.71}, "Pa": {"effective_coordination_number": 5.13, "oxygen_bond_angstrom": 2.168, "share_of_its_oxygens_on_Si": 0.0, "share_of_its_oxygens_on_Hf": 0.88}}, "Si_O_Si_bridges": 46, "oxygens_on_one_Si": 4, "O_O_bonds": 0}, "HSE06_on_that_structure": {"vacuum_step_hafnia_less_silica_eV": -1.796, "slab_gap_eV": 4.646}, "structure_from_the_learned_potentials": {"cell_angstrom": [10.5, 10.5, 29.0], "elements": "O O O O Si O O Si O O O Si O O Si O O Si O O O O O O O O O O Si O Si O Si O O Si O Si O O O O Si O Si O O Si O O Si Si Si O O Si O O O O O Si Si O Si Si O Si Si Si O O O O O O O O O O O Hf Hf O Hf Hf O O O O O O O O O O O O O Hf O Hf O Hf O O O Hf O O O O Hf O O O O O Hf O Hf O Hf Hf Hf Hf Hf Hf Hf Hf O O O Hf Hf O O Hf O O O Hf O Hf O O O B O O O Pa Pa O B O O O O Pa O O O Pa O O O Pa Pa O", "tags": "10111101010011110011001101001001100010001001010101010111000000010100100111211111222121211122212122222212121112221111221211211111212212222222111211111111111111111111111111", "positions_angstrom": [[0.92, 2.08, 9.42], [8.316, 8.392, 5.184], [4.855, 3.218, 11.268], [1.008, 1.017, 11.73], [1.066, 2.47, 10.991], [8.017, 4.862, 11.624], [6.318, 6.711, 5.005], [4.544, 1.674, 11.726], [1.421, 1.264, 5.259], [6.74, 0.845, 9.825], [6.534, 1.057, 5.684], [5.37, 5.598, 5.697], [5.476, 9.106, 9.987], [4.024, 4.78, 9.21], [8.764, 8.925, 11.225], [8.405, 4.768, 14.504], [9.181, 1.003, 5.325], [1.27, 0.757, 8.556], [8.02, 10.159, 11.912], [8.199, 2.226, 11.576], [0.269, 9.429, 5.46], [5.67, 9.144, 5.492], [8.242, 7.515, 11.849], [3.888, 7.288, 9.224], [2.613, 5.385, 7.3], [2.4, 3.347, 10.957], [7.86, 4.992, 7.861], [8.038, 2.604, 7.042], [3.719, 4.237, 10.708], [3.978, 0.631, 5.46], [2.709, 4.539, 5.916], [9.071, 6.233, 9.729], [5.086, 7.59, 10.337], [3.137, 3.019, 6.213], [5.168, 0.045, 7.757], [8.206, 8.943, 8.084], [1.38, 10.003, 9.561], [0.126, 0.5, 5.843], [1.202, 4.577, 5.324], [2.591, 0.856, 7.629], [3.55, 1.36, 12.948], [9.595, 8.329, 7.506], [6.825, 8.054, 5.766], [6.391, 6.579, 10.209], [2.78, 1.459, 6.128], [4.204, 0.868, 10.294], [8.992, 4.563, 5.522], [7.872, 6.297, 10.846], [10.44, 6.802, 5.531], [5.968, 1.15, 12.31], [10.389, 5.257, 6.004], [1.171, 9.97, 11.189], [3.793, 6.082, 8.141], [10.339, 9.086, 11.433], [9.177, 3.623, 9.586], [7.254, 0.963, 11.376], [3.939, 5.173, 5.028], [8.042, 10.459, 7.519], [7.034, 8.044, 7.395], [0.086, 0.824, 7.455], [4.993, 6.322, 7.098], [9.786, 8.22, 5.89], [7.77, 4.099, 6.512], [8.311, 8.93, 9.665], [9.235, 4.966, 8.731], [5.342, 0.105, 9.388], [6.305, 4.276, 5.853], [5.329, 0.082, 6.134], [8.938, 3.571, 11.194], [7.97, 1.132, 6.407], [10.423, 5.112, 7.639], [4.72, 7.484, 11.938], [6.184, 5.446, 17.53], [10.198, 0.107, 20.309], [5.72, 7.099, 23.941], [9.71, 7.027, 20.331], [7.15, 4.043, 19.745], [4.689, 3.589, 20.4], [9.848, 3.573, 20.383], [7.23, 10.456, 19.642], [8.483, 1.848, 22.178], [1.763, 8.844, 23.567], [4.349, 0.096, 22.468], [8.659, 6.396, 16.233], [9.597, 3.598, 22.468], [5.649, 5.352, 19.89], [5.761, 5.342, 21.985], [3.084, 2.364, 15.929], [7.012, 6.997, 19.968], [4.515, 7.2, 20.31], [8.162, 7.094, 23.993], [2.91, 0.095, 23.991], [3.234, 5.346, 22.179], [4.397, 5.989, 13.845], [0.47, 7.097, 23.939], [6.988, 8.459, 17.826], [5.72, 3.595, 23.942], [0.512, 8.844, 21.982], [2.911, 3.595, 23.995], [1.762, 5.345, 23.567], [8.162, 0.095, 23.991], [7.015, 8.844, 23.568], [1.069, 5.738, 14.786], [1.763, 1.843, 23.567], [4.005, 5.341, 18.565], [0.511, 5.346, 21.981], [7.223, 2.0, 17.882], [0.39, 8.702, 19.846], [9.641, 8.708, 18.265], [3.234, 1.847, 22.178], [8.485, 8.845, 22.178], [8.482, 5.346, 22.177], [5.237, 8.853, 16.062], [1.184, 3.787, 16.872], [1.684, 6.927, 19.924], [2.1, 9.278, 18.935], [8.161, 3.597, 23.994], [5.761, 1.837, 21.985], [3.114, 7.422, 18.597], [0.51, 1.836, 21.983], [10.187, 4.892, 15.834], [1.948, 6.746, 17.164], [7.013, 1.844, 23.569], [5.984, 8.806, 19.81], [3.533, 0.241, 18.553], [0.494, 5.261, 19.85], [2.945, 3.502, 17.761], [2.846, 6.387, 15.398], [4.348, 3.597, 22.471], [0.448, 2.001, 19.75], [2.911, 7.095, 23.992], [5.762, 8.843, 21.984], [3.316, 8.284, 14.94], [9.599, 0.096, 22.466], [7.014, 5.345, 23.569], [3.234, 8.845, 22.178], [0.47, 3.597, 23.937], [4.349, 7.097, 22.468], [5.721, 0.096, 23.94], [0.47, 0.096, 23.939], [1.545, 0.214, 14.748], [3.046, 9.96, 13.749], [1.801, 3.769, 19.519], [9.599, 7.096, 22.466], [1.98, 1.533, 18.389], [4.057, 4.782, 16.332], [6.489, 0.024, 16.359], [4.24, 6.321, 12.534], [3.828, 10.469, 16.609], [9.91, 1.681, 18.095], [9.928, 5.339, 18.128], [5.043, 1.595, 15.623], [6.313, 2.142, 19.702], [9.474, 0.205, 15.994], [4.758, 5.63, 17.282], [4.606, 8.94, 18.339], [10.084, 2.977, 15.138], [4.64, 0.126, 20.287], [4.551, 2.087, 18.133], [8.329, 6.819, 18.21], [4.471, 6.999, 16.869], [10.465, 3.431, 11.717], [2.364, 9.294, 12.012], [6.675, 5.475, 15.025], [3.552, 5.492, 11.694], [6.419, 7.488, 15.071], [4.968, 10.149, 14.424], [0.714, 1.597, 16.041], [8.341, 0.087, 17.662], [6.066, 3.28, 15.076]]}, "structure_after_r2SCAN": {"cell_angstrom": [10.5, 10.5, 29.0], "elements": "O O O O Si O O Si O O O Si O O Si O O Si O O O O O O O O O O Si O Si O Si O O Si O Si O O O O Si O Si O O Si O O Si Si Si O O Si O O O O O Si Si O Si Si O Si Si Si O O O O O O O O O O O Hf Hf O Hf Hf O O O O O O O O O O O O O Hf O Hf O Hf O O O Hf O O O O Hf O O O O O Hf O Hf O Hf Hf Hf Hf Hf Hf Hf Hf O O O Hf Hf O O Hf O O O Hf O Hf O O O B O O O Pa Pa O B O O O O Pa O O O Pa O O O Pa Pa O", "tags": "10111101010011110011001101001001100010001001010101010111000000010100100111211111222121211122212122222212121112221111221211211111212212222222111211111111111111111111111111", "positions_angstrom": [[0.943, 2.101, 9.394], [8.316, 8.392, 5.184], [4.898, 3.348, 11.26], [1.023, 1.053, 11.692], [1.088, 2.506, 10.956], [7.998, 4.849, 11.571], [6.318, 6.711, 5.005], [4.59, 1.801, 11.685], [1.421, 1.264, 5.259], [6.765, 0.89, 9.827], [6.534, 1.057, 5.684], [5.37, 5.598, 5.697], [5.5, 9.154, 9.958], [4.042, 4.808, 9.202], [8.727, 8.936, 11.236], [8.383, 5.0, 14.393], [9.181, 1.003, 5.325], [1.27, 0.757, 8.556], [7.928, 10.137, 11.929], [8.324, 2.185, 11.573], [0.269, 9.429, 5.46], [5.67, 9.144, 5.492], [8.24, 7.503, 11.833], [3.889, 7.325, 9.181], [2.613, 5.385, 7.3], [2.441, 3.351, 10.936], [7.86, 4.992, 7.861], [8.038, 2.604, 7.042], [3.712, 4.303, 10.698], [3.978, 0.631, 5.46], [2.709, 4.539, 5.916], [9.084, 6.24, 9.718], [5.104, 7.636, 10.262], [3.137, 3.019, 6.213], [5.168, 0.045, 7.757], [8.206, 8.943, 8.084], [1.346, 10.0, 9.552], [0.126, 0.5, 5.843], [1.202, 4.577, 5.324], [2.591, 0.856, 7.629], [3.608, 1.543, 12.941], [9.595, 8.329, 7.506], [6.825, 8.054, 5.766], [6.398, 6.606, 10.169], [2.78, 1.459, 6.128], [4.249, 0.947, 10.292], [8.992, 4.563, 5.522], [7.872, 6.298, 10.812], [10.44, 6.802, 5.531], [6.014, 1.319, 12.304], [10.389, 5.257, 6.004], [1.137, 9.997, 11.173], [3.793, 6.082, 8.141], [10.295, 9.15, 11.466], [9.188, 3.618, 9.573], [7.282, 0.997, 11.377], [3.939, 5.173, 5.028], [8.042, 10.459, 7.519], [7.034, 8.044, 7.395], [0.086, 0.824, 7.455], [4.993, 6.322, 7.098], [9.786, 8.22, 5.89], [7.77, 4.099, 6.512], [8.314, 8.942, 9.668], [9.235, 4.966, 8.731], [5.37, 0.154, 9.377], [6.305, 4.276, 5.853], [5.329, 0.082, 6.134], [8.969, 3.58, 11.181], [7.97, 1.132, 6.407], [10.423, 5.112, 7.639], [4.71, 7.544, 11.847], [6.221, 5.743, 17.368], [10.237, 0.439, 20.084], [5.752, 7.435, 23.71], [9.728, 7.362, 20.067], [7.154, 4.301, 19.586], [4.699, 3.889, 20.156], [9.897, 3.913, 20.151], [7.239, 10.796, 19.433], [8.515, 2.184, 21.947], [1.795, 9.181, 23.336], [4.381, 0.432, 22.236], [8.651, 6.669, 16.064], [9.628, 3.934, 22.236], [5.718, 5.656, 19.677], [5.793, 5.678, 21.754], [3.061, 2.64, 15.736], [7.032, 7.322, 19.727], [4.545, 7.54, 20.084], [8.194, 7.43, 23.762], [2.942, 0.431, 23.76], [3.266, 5.682, 21.948], [4.421, 6.102, 13.756], [0.501, 7.434, 23.708], [7.072, 8.821, 17.625], [5.752, 3.931, 23.711], [0.544, 9.18, 21.751], [2.942, 3.931, 23.764], [1.794, 5.681, 23.336], [8.193, 0.431, 23.76], [7.047, 9.18, 23.337], [1.056, 6.048, 14.606], [1.795, 2.179, 23.336], [4.043, 5.638, 18.401], [0.543, 5.682, 21.75], [7.32, 2.281, 17.775], [0.43, 9.046, 19.62], [9.685, 9.038, 18.038], [3.265, 2.183, 21.947], [8.517, 9.181, 21.947], [8.514, 5.682, 21.946], [5.297, 9.104, 15.881], [1.228, 4.095, 16.697], [1.719, 7.278, 19.75], [2.131, 9.582, 18.675], [8.193, 3.933, 23.763], [5.793, 2.173, 21.754], [3.16, 7.725, 18.426], [0.542, 2.173, 21.752], [10.212, 5.171, 15.671], [1.989, 6.915, 17.048], [7.045, 2.18, 23.338], [6.028, 9.137, 19.58], [3.549, 0.536, 18.27], [0.558, 5.586, 19.625], [2.999, 3.793, 17.584], [2.844, 6.576, 15.273], [4.38, 3.933, 22.24], [0.468, 2.333, 19.522], [2.942, 7.431, 23.761], [5.793, 9.179, 21.753], [3.27, 8.459, 14.817], [9.631, 0.432, 22.235], [7.045, 5.681, 23.338], [3.265, 9.182, 21.946], [0.502, 3.933, 23.706], [4.38, 7.433, 22.237], [5.752, 0.433, 23.709], [0.501, 0.432, 23.708], [1.507, 0.451, 14.594], [3.0, 10.095, 13.671], [1.844, 4.096, 19.317], [9.631, 7.432, 22.234], [2.02, 1.854, 18.198], [4.122, 5.034, 16.187], [6.454, 0.361, 16.154], [4.216, 6.406, 12.447], [3.784, 10.73, 16.317], [9.974, 1.957, 17.849], [9.97, 5.652, 17.92], [4.975, 1.827, 15.247], [6.259, 2.419, 19.498], [9.487, 0.552, 15.782], [4.787, 5.915, 17.135], [4.654, 9.258, 18.095], [10.183, 3.286, 14.916], [4.64, 0.463, 20.035], [4.603, 2.348, 17.869], [8.418, 7.174, 18.018], [4.501, 7.268, 16.709], [10.509, 3.494, 11.681], [2.357, 9.34, 11.97], [6.657, 5.696, 14.927], [3.48, 5.567, 11.659], [6.422, 7.719, 14.903], [4.972, 10.265, 14.217], [0.766, 1.902, 15.86], [8.333, 0.416, 17.406], [6.063, 3.492, 14.908]]}, "run_times": ["melt and quench of 2 cells with the learned potential PET-MAD, 64 runs (170 atoms): 2,174 to 5,826 s each on 4 vCPUs (AMD EPYC, Intel Xeon).", "r²SCAN relaxation, 128 runs (170 atoms): 224 to 2,794 s each on 16 vCPUs (AMD EPYC, Intel Xeon).", "HSE06 single point, 4 runs (170 atoms): 547 to 1,471 s each on 16 vCPUs (AMD EPYC, Intel Xeon)."]}